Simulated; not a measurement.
{"formula": "Pt2As2O7", "space_group": "Fd-3m", "property": "refractive index and optical absorption", "method": {"name": "r²SCAN by independent particles, moved to HSE06's gap, without excitons, local fields, phonons or spin–orbit coupling", "program": "dft", "known_error": "In our tests on 54 crystals with direct gaps over 1.2 eV, it missed the refractive index measured below the gap by 3% on average, while Abbe numbers were about a quarter too high, and absorption near the edge was often only half the measured."}, "notes": ["If p, d or f levels of Pt form a band edge, spin–orbit coupling mixes them, which can brighten a weak or forbidden transition, though not one that parity forbids.", "The onsets share the error of HSE06's gap. We have no test on such crystals, and in our tests on nine compounds of Pd, Pt or Ir without moments, none an oxide, fluoride or chloride, HSE06 missed the measured gap by 0.3 eV on average, either way.", "The remaining notes are on the crystal's structure and ground state.", "In our tests on compounds of Rh, Ir, Pd, Pt or Au with oxygen or a halogen, the gap in r²SCAN was typically 30 to 50% narrower than HSE06's, which may itself be too wide.", "With spin–orbit coupling a gap in r²SCAN is usually too narrow, so it needn't be nearer the real one than the gap without."], "caution": "Some of these results are doubtful; see the notes after them.", "structure": {"origin_choice": 2, "cell": {"a": 9.995}, "sites": [["Pt", "16c", 0, 0, 0], ["As", "16d", 0.5, 0.5, 0.5], ["O", "8b", 0.375, 0.375, 0.375], ["O", "48f", 0.3411, 0.125, 0.125]], "relaxed_in": "r²SCAN", "starting_structure": "a guess, made by putting other elements into another crystal's structure, and relaxing or resizing it with learned potentials"}, "values": {"refractive_index_at_long_wavelengths": 2.94, "electronic_permittivity": 8.63, "refractive_index_at_589_nm": 3.27, "abbe_number": null, "onset_of_direct_absorption_at_1_per_μm_eV": 2.28, "onset_above_band_gap_eV": 0.18, "onset_of_direct_absorption_at_10_per_μm_eV": 2.44, "direct_absorption_at_589_nm_per_μm": 0, "efficiency_of_an_ideal_solar_cell_0.5_μm_thick_by_direct_absorption_percent": 15.3}, "ground_state": {"method": "r²SCAN", "program": "dft", "energy_above_hull_meV_per_atom": 286, "magnetic_order": "none"}, "notes_on_the_results": {"notes": ["Every transition is moved up by 0.83 eV, which makes the least direct gap 2.27 eV, as in HSE06. The band gap in HSE06 is 2.10 eV, and without phonons nothing is absorbed between the two.", "The transition across r²SCAN's least direct gap, at L, is forbidden or nearly so: its Kane energy 2|p|²/m is under 0.01 eV. The first transition at that point whose mean Kane energy is 1 eV or more lies 2.28 eV higher.", "Up to 9 eV, the mean ε₂, smoothed by 0.1 eV, has peaks of 2.6 at 2.8 eV and 21 at 5.5 eV.", "The index rises by 0.1091 from 656 to 486 nm, for an Abbe number of 20.8, which doesn't count, since the crystal absorbs at or near those wavelengths.", "Sunlight (AM1.5G) offers 12.6 mA/cm² above the band gap of 2.10 eV, of which a film 500 nm thick on a mirror, with no reflection at its front, absorbs 9.3 by direct transitions. With only the radiative loss of a perfect absorber with that gap, a film's efficiency would be 15.3%.", "Spin–orbit coupling, which is left out, narrows the band gap by 0.21 eV, but hardly changes the least direct one."]}, "run_times": {"this_property": ["HSE06 single point (22 atoms, 4×4×4 k-mesh): 20 s on 16 vCPUs (AMD EPYC).", "r²SCAN single point with independent-particle optics (22 atoms, 4×4×4 k-mesh, 186 bands, k·p interpolation between the k-points): 49 s on 4 vCPUs (AMD EPYC).", "r²SCAN single point with independent-particle optics (22 atoms, 4×4×4 k-mesh, 1 k-point for the optics, 48 empty bands): 14 s on 4 vCPUs (AMD EPYC).", "Together these used 9.5 vCPU-minutes."]}}